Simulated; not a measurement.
{"formula": "MgTe", "space_group": "P6_3mc", "property": "relaxed structure and ground state", "method": {"name": "LDA", "program": "dft", "in_general": "The crystal is relaxed with density functional theory in a plane-wave PAW code, using LDA, the local density approximation, with spin. DFT starts from a learned potential's guess (PET-MAD or PET-OMat) where that lies near the starting structure, and from the starting structure too where the guess goes far. A few collinear magnetic orders are tried wherever a moment survives, and the relaxation keeps the starting symmetry unless such an order lowers it. All this is at 0 K, for perfectly ordered crystals, without zero-point energy, spin–orbit coupling, a Hubbard U or long-range dispersion forces.", "caveats": ["Spin–orbit coupling, which is left out, may narrow this gap. In our tests on 257 tellurides, pooled over methods from PBE and r²SCAN to hybrids and G₀W₀, it took 0.2 eV off the gap in the median, and up to 0.6.", "Its PAW files were made for PBE, and in tests two programs' LDA formation energies typically differed by 0.01 eV per atom, and by 0.02 in oxides."]}, "values": {"volume_Å3_per_atom": 32.32, "density_g_per_cm3": 3.9, "formation_energy_eV_per_atom": -0.845, "band_gap_eV": 2.42, "least_direct_gap_eV": 2.42, "magnetic_order": "none"}, "structure": {"cell": {"a": 4.512, "c": 7.332}, "sites": [["Mg", "2b", "1/3", "2/3", 0], ["Te", "2b", "1/3", "2/3", 0.3768]], "relaxed_in": "LDA", "starting_structure": "a measured one from the Crystallography Open Database", "before_relaxation": {"space_group": "P6_3mc", "cell": {"a": 4.54, "c": 7.395}, "sites": [["Mg", "2b", "1/3", "2/3", 0], ["Te", "2b", "1/3", "2/3", 0.37]]}}, "measured": ["Measured at an unlisted temperature: a = 4.540 Å and c = 7.395 Å (Klemm and Wahl, Zeitschrift für anorganische und allgemeine Chemie 266, 289, 1951; COD 1538744). The relaxed volume is 2.1% smaller. In the measured cell, the relaxed fractional coordinates put every atom within 0.03 Å of its measured place."], "notes_on_the_results": {"notes": ["Relaxed MgTe: space group P6_3mc, 4 atoms in the primitive cell, 32.32 Å³ per atom, 3.90 g/cm³", "Neighbours: Mg has 4 Te at 2.76 Å [MgTe₄ tetrahedron]. Te has 4 Mg at 2.76 Å.", "Formation energy: −0.845 eV per atom, from hcp Mg (space group P6_3/mmc) and trigonal Te (space group P3_121).", "Magnetism: no moments survive from a start with parallel spins.", "Band gap (LDA): 2.42 eV, direct, at Γ. Spin–orbit coupling, which is left out, may narrow this gap. In our tests on 257 tellurides, pooled over methods from PBE and r²SCAN to hybrids and G₀W₀, it took 0.2 eV off the gap in the median, and up to 0.6."]}, "run_times": {"this_calculation": ["LDA single point, 2 runs (4 atoms): 2 s (75 k-points, spin-polarised) and 3 s (320 k-points) on 4 vCPUs.", "LDA relaxation (4 atoms, 75 k-points, 4 steps): 3 s on 4 vCPUs (AMD EPYC).", "LDA single point with band energies, 2 runs (4 atoms, 100 k-points): 1 s (bands at 3 k-points) and 3 s (bands at 60 k-points) on 4 vCPUs (AMD EPYC).", "Together these used 48 vCPU-seconds."]}}